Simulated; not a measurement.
{"formula": "Bi2CdO6", "space_group": "P321", "property": "band gap", "method": {"name": "HSE06, without phonons or spin–orbit coupling, but for the values that name the coupling", "program": "dft", "known_error": "In our tests on 31 oxides and halides of Zn, Cd, Ga, In, Ge, Sn or Sb, HSE06's gap was nearly always narrower than the measured one, by 0.55 eV on average."}, "notes": ["HSE06's band edges were sought on its k-mesh, at points where the ground state's bands lie at or near their edges, and where its own levels pointed to a narrower gap. So a place that symmetry doesn't fix is usually taken from those bands, and is only rough.", "The change that spin–orbit coupling makes to the gap is from HSE06 made self-consistent with it.", "Coordinates of k are in the reciprocal axes of the conventional cell."], "structure": {"cell": {"a": 9.336, "c": 4.971}, "sites": [["Bi", "1a", 0, 0, 0], ["Bi", "2d", "1/3", "2/3", 0.4946], ["Bi", "3f", 0.3017, 0, 0.5], ["Cd", "3e", 0.6307, 0, 0], ["O", "6g", 0.0978, 0.8841, 0.2384], ["O", "6g", 0.1177, 0.5258, 0.2689], ["O", "6g", 0.2196, 0.4451, 0.7244]], "relaxed_in": "r²SCAN", "starting_structure": "a calculated one from the Materials Cloud three-dimensional crystals database, as copied in the data set Massive Atomic Diversity"}, "values": {"band_gap_eV": 0.91, "gap_type": "indirect", "valence_top_at": "near k = (0, 0, 0.12)", "conduction_bottom_at": "Γ", "least_direct_gap_eV": 0.96, "least_direct_gap_at": "Γ", "band_gap_with_spin_orbit_eV": 0.93, "least_direct_gap_with_spin_orbit_eV": 0.99}, "ground_state": {"method": "r²SCAN", "program": "dft", "energy_above_hull_meV_per_atom": 37, "band_gap_eV": 0.17, "band_gap_with_spin_orbit_eV": 0.19, "magnetic_order": "none"}, "notes_on_the_results": {"notes": ["At their nearest, the two edges' k-points lie 0.16 Å⁻¹ apart.", "The coupling changes the ground state's gap by at most a third, and on average narrows its direct gaps by under a third of the least one, so the bands are taken not to be inverted by it."]}, "run_times": {"this_property": ["HSE06 single point with band energies, 6 runs (27 atoms): from 54 s (16 k-points, bands at 4 k-points) to 1.9 min (45 k-points, bands at 6 k-points) on 16 vCPUs (AMD EPYC), summing to 8.0 min.", "HSE06+SOC single point with band energies, 2 runs (27 atoms, 36 k-points): 4.7 min (bands at 1 k-point) and 8.9 min (bands at 4 k-points) on 32 vCPUs (AMD EPYC).", "Together these used 9.4 vCPU-hours."]}}